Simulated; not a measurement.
{"formula": "NaAlNpO5", "space_group": "C2/c", "property": "electric field gradients and quadrupole couplings", "method": {"name": "r²SCAN+U (U = 1 eV on Np)", "program": "dft", "known_error": "In our tests on 74 crystals, none a known magnet or with a U, 83 quadrupole couplings lay typically 10% from the measured ones, but small ones can be far off, and in four salts with nearly degenerate d orbitals Fe's Mössbauer splittings were mostly 1.6 to 3 times too large."}, "notes": ["The gradients are for atoms at rest. Vzz is the tensor's principal value of largest size. A coupling is the size of eQVzz/h, for the isotope's tabulated quadrupole moment Q (Stone, IAEA, INDC(NDS)-0833, 2021). A site's number counts its element's sites in the structure's order.", "Spin–orbit coupling is left out, which can move the gradients at and beside Np. In our tests it moved some heavy elements' by next to nothing, and Bi's in Bi₂Se₃ by over half.", "The gradients are those of the magnetic state, whose order, uneven filling of the orbitals or slight distortion can give a site a gradient or an asymmetry that the structure's symmetry forbids. Where it makes a site's atoms differ, the largest is given. An NQR line leaves out the hyperfine field of that order, which would split it.", "The remaining notes are on the crystal's structure and ground state.", "The ground state's moments on neptunium are the spins alone, without the orbital moments that spin–orbit coupling brings. The real moments on neptunium, and their order, may be quite different, or they may vanish.", "With spin–orbit coupling a gap in r²SCAN+U is usually too narrow, so it needn't be nearer the real one than the gap without.", "r²SCAN+U can choose the wrong magnetic order, or give one to a crystal that really has none."], "caution": "Some of these results are doubtful; see the notes after them.", "values": {"sites": {"Na": {"Vzz_1e21_V_per_m2": 1.62, "asymmetry": 0.4, "isotope": "23Na", "quadrupole_coupling_size_MHz": 4.07, "highest_NQR_line_MHz": 2.09}, "Al": {"Vzz_1e21_V_per_m2": -0.71, "asymmetry": 0.99, "isotope": "27Al", "quadrupole_coupling_size_MHz": 2.5, "highest_NQR_line_MHz": 0.663}, "Np": {"Vzz_1e21_V_per_m2": null}, "O1": {"Vzz_1e21_V_per_m2": 4.29, "asymmetry": 0.42, "isotope": "17O", "quadrupole_coupling_size_MHz": 2.66, "highest_NQR_line_MHz": 0.773}, "O2": {"Vzz_1e21_V_per_m2": 3.5, "asymmetry": 0.26, "isotope": "17O", "quadrupole_coupling_size_MHz": 2.16, "highest_NQR_line_MHz": 0.641}, "O3": {"Vzz_1e21_V_per_m2": 3.79, "asymmetry": 0.32, "isotope": "17O", "quadrupole_coupling_size_MHz": 2.34, "highest_NQR_line_MHz": 0.689}}}, "structure": {"cell": {"a": 6.933, "b": 9.119, "c": 7.785, "beta": 115.43}, "sites": [["Na", "4e", 0, 0.3373, 0.25], ["Al", "4e", 0, 0.6871, 0.25], ["Np", "4a", 0, 0, 0], ["O", "4e", 0, 0.0837, 0.25], ["O", "8f", 0.1061, 0.2004, 0.6269], ["O", "8f", 0.1912, 0.4343, 0.9092]], "relaxed_in": "r²SCAN+U (U = 1 eV on Np)", "starting_structure": "a calculated one from the Alexandria database"}, "ground_state": {"method": "r²SCAN+U", "program": "dft", "energy_above_hull_meV_per_atom": 82, "magnetic_order": "antiferromagnetic"}, "notes_on_the_results": {"notes": ["In 10²¹ V/m², Vzz comes out as −7.92 (asymmetry 0.35) at Np. That isn't given as a value, since the f shell may be partly filled, and this calculation can't be relied on for which of its orbitals are filled.", "By Löwdin's projections, Al's p orbital along the axis of Vzz holds 0.41 electrons, and the two across it 0.39 each on average. These counts move charge from anions to cations, so they compare only between sites with like neighbours, and to about 0.03 electron. In our tests an imbalance of under 0.2 electron followed the gradient poorly.", "Where the asymmetry is near 1, Vzz's sign and axis say little.", "The remaining notes are on the crystal's structure and ground state.", "The electrons with a U may settle in several states, and this is the lowest that a search found in this cell."]}, "run_times": {"this_property": ["r²SCAN+U single point with electric field gradients (32 atoms, 90 k-points, spin-polarised): 50 s on 16 vCPUs (Intel Xeon).", "r²SCAN+U single point (32 atoms, 90 k-points, spin-polarised): 62 s on 16 vCPUs (Intel Xeon).", "Together these used 30 vCPU-minutes."]}}